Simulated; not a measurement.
{"formula": "CdHPO3", "space_group": "R-3", "property": "relaxed structure and formation energy", "method": {"name": "r²SCAN", "program": "dft", "known_error": "On oxides and halides in our tests, it missed measured formation enthalpies by 0.07 eV per atom and volumes by 1% on average. Its competing phases and elements may have used any of our builds. Put on one zero, their energies agreed within 0.13 meV per atom in nine of ten, but about one magnetic run in fifty ended in another state."}, "notes": ["A learned potential took the relaxation's first steps, and DFT finished it. No distortion of lower symmetry was looked for, except any that an order of spins or orbitals brings, so the crystal may be unstable against one.", "The hull is built from a list of measured and predicted phases of these elements, in the same method. Most of those were relaxed by a learned potential and then loosely by DFT, which in a few left the potential's cell as it was.", "A label such as O1 counts that element's sites, in the structure's order.", "The formation energy is relative to hcp Cd, H₂ molecules, black P (measured enthalpies usually start from red P or else from white P, which lies higher) and O₂ molecules.", "Our list of phases has no other structure of this formula, so none was compared.", "The gap in r²SCAN is typically 20 to 30% too narrow, by our tests."], "values": {"formation_energy_eV_per_atom": -1.682, "energy_above_hull_meV_per_atom": 0, "cohesive_energy_eV_per_atom": 4.23, "band_gap_eV": 4.17, "gap_is_direct": false, "least_direct_gap_eV": 4.42, "density_g_per_cm3": 4.29, "volume_Å3_per_atom": 12.4, "magnetic_order": "none", "dimensions_of_bonding": 3, "is_polar": false, "nearest_neighbours_Å": {"H–P": 1.4, "P–O": 1.53, "Cd–O": 2.25}, "neighbours": {"Cd": "6 O at 2.25 to 2.35 Å [CdO₆ octahedron, angles 74 to 115°]", "H": "1 P at 1.40 Å", "P": "1 H at 1.40 Å and 3 O at 1.53 Å", "O1": "1 P at 1.53 Å and 2 Cd at 2.29 and 2.33 Å", "O2": "1 P at 1.53 Å and 2 Cd at 2.25 and 2.34 Å", "O3": "1 P at 1.53 Å and 2 Cd at 2.33 and 2.35 Å"}, "shortest_distances_of_other_pairs_Å": {"Cd–Cd": 3.6}, "lowest_mixture_of_other_formulas": [{"formula": "Cd2P2O7", "space_group": "P-1", "share_of_atoms": 0.786, "formation_energy_eV_per_atom": -2.128, "structure_is_from": "the Materials Project"}, {"formula": "H2", "share_of_atoms": 0.167}, {"formula": "Cd3P2", "space_group": "P4_2/nmc", "share_of_atoms": 0.03, "formation_energy_eV_per_atom": -0.15, "structure_is_from": "the Materials Project"}, {"formula": "CdP2", "space_group": "P4_12_12", "share_of_atoms": 0.018, "formation_energy_eV_per_atom": -0.203, "structure_is_from": "the Materials Project"}], "energy_above_that_mixture_meV_per_atom": -1}, "measured": ["Measured at an unlisted temperature: a = 13.509 Å and c = 8.379 Å (Wang et al., Acta Crystallographica E, 2007; COD 2213048). The relaxed volume is 1.1% larger. In the measured cell, the relaxed fractional coordinates put every atom within 0.08 Å of its measured place.", "Measured: volume 12.26 Å³/atom (293 K, diffraction)."], "structure": {"cell": {"a": 13.575, "c": 8.393}, "sites": [["Cd", "18f", 0.0488, 0.271, 0.0937], ["H", "18f", 0.022, 0.9092, 0.3839], ["P", "18f", 0.0218, 0.1876, 0.7133], ["O", "18f", 0.0123, 0.732, 0.3636], ["O", "18f", 0.0322, 0.8527, 0.1221], ["O", "18f", 0.0888, 0.8488, 0.7203]], "relaxed_in": "r²SCAN", "before_relaxation": {"source": "a measured one from the Crystallography Open Database", "space_group": "R-3", "cell": {"a": 13.509, "c": 8.379}, "sites": [["Cd", "18f", 0.0491, 0.2713, 0.0938], ["H", "18f", 0.0207, 0.9113, 0.3763], ["P", "18f", 0.0213, 0.1872, 0.7131], ["O", "18f", 0.0135, 0.7326, 0.3633], ["O", "18f", 0.0324, 0.8527, 0.1219], ["O", "18f", 0.0893, 0.8493, 0.72]]}}, "notes_on_the_results": {"notes": ["Through its 6 O, Cd shares edges with 2 Cd, and corners with 2 Cd (Cd–O–Cd 109°) and 6 P. Through its 1 H and 3 O, P shares corners with 6 Cd.", "The relaxed crystal is itself among the listed phases, one from the Materials Project, and the Materials Project or the COD lists a sample in its space group.", "No moments survive from a start with parallel spins.", "The band gap is indirect, from a point near k = (0.1, 0, 0.7) to Γ. The least direct gap lies at Γ. Here k is in the reciprocal axes of the conventional cell."]}, "run_times": {"relaxation_and_ground_state": ["The learned potential PET-MAD, first guess at the structure, which DFT may not use (36 atoms): 20 s on 4 vCPUs (AMD EPYC).", "r²SCAN single point, 2 runs (36 atoms): 10 s (3×3×3 k-mesh, spin-polarised) and 12 s (5×5×5 k-mesh) on 16 vCPUs (AMD EPYC).", "r²SCAN relaxation (36 atoms, 3×3×3 k-mesh, 6 steps): 12 s on 16 vCPUs (AMD EPYC).", "r²SCAN single point with band energies, 4 runs (36 atoms, 3×3×3 k-mesh): from 6 s (bands at 7 k-points) to 14 s (bands at 47 k-points) on 16 vCPUs (AMD EPYC), summing to 39 s.", "r²SCAN single point with band energies (36 atoms, 3×3×3 k-mesh, bands at 4 k-points): 18 s on 4 vCPUs (AMD EPYC).", "Together these used 22 vCPU-minutes."]}}